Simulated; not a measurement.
{"film": "amorphous In–Ga–Zn oxide (In:Ga:Zn = 5:1:3)", "atoms_in_a_cell": {"In": 40, "Ga": 8, "Zn": 24, "O": 96}, "method": "Plane-wave PAW calculations in our DFT code, on periodic amorphous cells of about 72 metal atoms, which a learned potential quenched and r²SCAN relaxed. The other methods are single points there, and the nuclei are at rest. DD-PBE0 has 1/ε∞ of exact exchange, and HISS is a double range-separated hybrid. DD-RSH-CAM has Thomas and Fermi's range here, counting the d shells, which isn't fitted to ε(q) as the published method's is. In the gaps that share is 0.255 and that range 1.28 Å⁻¹, while for ε∞ DD-PBE0's share is 1.11 over r²SCAN's ε∞ of the cell. The structures are from the one k-point (¼, ¼, ¼), and the levels and masses from a 2×2×2 mesh that includes Γ. Permittivities are by perturbation theory, with the field on a shifted 2×2×2 mesh. The middle of the smooth cutoff is at 540 eV, or 510 in the hybrids and 570 in TASK, and the ageing's trials were at 330.", "film's_making": "The film is modelled by 6 cubic, periodic and stoichiometric cells of 168 atoms, with no surface and no hydrogen of their own. A learned potential cooled each from a melt, at 10 K/ps from 1,900 to 700 K, at no pressure. 2 more of this film's cells were dropped for beginning to crystallise. r²SCAN relaxed the cells to zero pressure, though a cube keeps a shear stress of about 1 GPa, and aged them: it put a vacancy (neutral, and +2) or a proton at each O, or a hydride beside each metal atom, relaxed, undid that and relaxed again, and kept any form that was over 0.04 eV lower with no O–O or metal–metal bond. A wider search can still find lower ones. A sputtered or ALD film isn't made so, and its structure may differ.", "definitions": "The gap is from the highest filled level to the lowest empty one. The former is a localised tail state, so it isn't a Tauc gap. An edge's zero is the electrostatic potential within 0.5 Å of the O nuclei, less the free atom's, as a mean. It depends on the PAW datasets, so only changes between films in one method mean anything. Those aren't band offsets, since the zero moves with O's neighbours, as a core level does. The mass is the mean of three at the conduction band's minimum, with no carriers. The ions' part is harmonic and at fixed strain, and one soft mode can raise it greatly, so a film's is its cells' median. A metal atom is bonded to each O within 2.65 Å for In, 2.4 for Ga and 2.5 for Zn. The number of atoms that a state is spread over is the inverse of the sum of their shares' squares. Bragg strength is the mean of the three largest |⟨exp(ik·r)⟩|², and crystal-like atoms are counted by Steinhardt's q₆, each for the more ordered of the cations and the anions. A cell that passed 0.35 or 25% was dropped.", "known_errors": "In one cell of InGaZnO₄, Γ alone gave gaps within 0.05 eV (1.1%) of this mesh's in r²SCAN, TASK, HSE06, PBE0, DD-RSH-CAM and G₀W₀, and finer meshes raised r²SCAN's ε∞ by 0.4%. G₀W₀'s gap there, at Γ, was 21% wider from HSE06 than from r²SCAN. Before any ageing, eight cells of InGaZnO₄ that were three times as large had mean gaps at Γ 11 ± 4% narrower in r²SCAN and 7 ± 2% in HSE06 than eight of this size (with standard errors). So the gap isn't converged in size, probably since a larger cell holds a deeper tail state. In r²SCAN those cells were 1.3 ± 0.8% denser, and their mean bonds 0.1 to 0.2% longer. For ten cells drawn at random across the films, r²SCAN in VASP (at 600 eV, with its own PAW datasets) gave gaps at Γ 1.2 to 2.7% narrower than our DFT code's, and pressures of 0.8 to 1.1 GPa, which our DFT code's stiffnesses turn into 0.8 to 1.2% more volume. With harder datasets, at 750 eV and Γ alone, one of them had −0.6 GPa.", "lab_check": "Against measured films, r²SCAN's densities of InGaZnO₄, In₂O₃ and Ga₂O₃ were 2.3% off and the peaks of six bond lengths 0.9% (root mean squares), within our bars of 5 and 2%. Ten measured gaps, of eight compositions from In:Ga:Zn 1:0:1 to Ga₂O₃, were compared with the nearest of ours. On average HSE06's were 21% too narrow, which misses our bar of 15%, r²SCAN's 56%, TASK's 25% and those of G₀W₀ on r²SCAN 6%, while HISS's were 8% too wide, DD-PBE0's 9% and DD-RSH-CAM's 34%. A measured gap is an extrapolated onset, which leaves out the tail states that set these. HSE06's changes with composition were off by 18% of the measured changes (0.14 eV), within our bar of 50%. With no bar set, for InGaZnO₄ and Ga₂O₃ the root of DD-PBE0's ε∞ was 3 to 5% under the refractive index at 620 to 980 nm, and that ε∞ with the ions' part was 1 and 10% over the static permittivity. The masses and edges weren't checked.", "cell": 2, "structure_in_r²SCAN": {"cube's_side_Å": 12.9704, "positions_Å": ["In 9.237 0.391 9.387", "In 0.661 7.899 9.196", "In 11.428 0.223 2.892", "In 6.595 11.374 9.266", "In 9.899 1.936 5.595", "In 6.588 10.759 1.996", "In 8.856 5.088 4.022", "In 9.077 10.453 12.055", "In 11.687 2.487 8.402", "In 6.657 6.551 6.518", "In 3.736 11.938 10.498", "In 8.693 12.417 4.218", "In 0.440 2.970 4.446", "In 0.579 9.009 2.103", "In 11.543 11.172 10.291", "In 1.040 10.855 7.957", "In 11.917 10.425 4.740", "In 1.154 2.718 1.093", "In 2.837 11.152 1.268", "In 4.106 7.807 1.114", "In 3.612 2.789 3.781", "In 7.497 4.362 1.149", "In 11.147 4.937 0.526", "In 2.408 5.849 3.076", "In 7.074 0.556 12.360", "In 11.239 0.899 12.221", "In 4.922 12.408 3.881", "In 3.787 9.164 7.841", "In 1.411 0.160 3.038", "In 0.154 5.255 6.558", "In 9.680 11.215 6.952", "In 1.409 8.119 5.540", "In 4.814 8.499 4.657", "In 6.632 3.299 5.881", "In 0.001 0.200 6.309", "In 8.655 8.820 4.726", "In 11.001 5.815 9.566", "In 9.489 3.453 11.243", "In 11.768 6.534 3.728", "In 6.241 9.330 12.046", "Ga 3.703 7.358 10.690", "Ga 10.186 9.797 2.238", "Ga 3.747 2.126 11.546", "Ga 1.672 1.631 9.175", "Ga 3.124 3.056 6.858", "Ga 9.102 6.880 12.257", "Ga 6.236 3.888 11.315", "Ga 11.760 8.216 11.948", "Zn 7.527 7.867 1.627", "Zn 1.347 0.158 12.229", "Zn 1.411 9.838 11.510", "Zn 1.868 5.417 12.457", "Zn 6.830 0.457 6.700", "Zn 6.962 1.629 2.990", "Zn 7.870 5.864 9.334", "Zn 9.361 2.147 1.739", "Zn 9.416 8.482 9.423", "Zn 5.727 5.762 3.381", "Zn 5.245 4.616 8.846", "Zn 12.182 11.220 0.449", "Zn 4.094 4.376 0.907", "Zn 4.349 0.736 1.150", "Zn 8.502 3.403 7.891", "Zn 5.983 1.490 9.376", "Zn 2.058 4.863 9.315", "Zn 3.711 12.697 7.394", "Zn 3.204 6.051 6.846", "Zn 12.932 3.493 11.368", "Zn 2.260 10.949 5.019", "Zn 6.225 10.718 5.987", "Zn 6.485 8.492 8.934", "Zn 10.740 7.599 6.520", "O 7.785 9.638 10.113", "O 4.913 2.922 10.323", "O 7.933 12.235 7.850", "O 2.221 6.251 5.173", "O 7.814 7.414 8.081", "O 6.737 4.747 7.579", "O 2.970 6.028 0.969", "O 2.254 8.456 10.484", "O 8.845 5.094 12.719", "O 11.878 4.521 8.112", "O 10.890 7.608 8.383", "O 0.139 0.891 8.436", "O 2.611 9.132 1.518", "O 12.474 7.053 10.662", "O 12.326 11.182 6.722", "O 9.772 1.840 7.813", "O 12.792 12.431 4.284", "O 10.586 9.357 10.922", "O 9.221 4.418 9.338", "O 5.190 12.486 6.005", "O 4.516 3.059 5.650", "O 2.994 1.576 7.909", "O 8.924 3.752 5.809", "O 2.309 0.683 1.127", "O 7.325 0.197 10.333", "O 7.401 1.425 5.033", "O 4.981 12.836 8.996", "O 4.771 7.807 12.104", "O 4.921 0.877 12.288", "O 0.212 1.823 12.373", "O 8.085 10.773 5.470", "O 9.773 1.300 3.457", "O 3.571 4.506 7.998", "O 10.340 9.457 5.886", "O 1.832 3.795 2.872", "O 4.682 7.800 9.193", "O 7.326 11.236 12.939", "O 11.309 4.542 11.280", "O 5.796 9.978 7.729", "O 1.921 12.188 6.492", "O 0.872 9.689 4.304", "O 8.080 8.332 12.728", "O 12.288 4.688 4.712", "O 8.429 9.322 2.652", "O 10.368 11.271 3.386", "O 10.380 2.788 0.245", "O 2.088 1.530 4.489", "O 6.832 7.997 5.034", "O 2.955 11.798 3.461", "O 12.911 1.776 2.635", "O 2.854 5.706 10.864", "O 12.485 7.205 5.734", "O 5.300 10.636 10.789", "O 10.795 7.048 0.040", "O 3.289 9.444 5.714", "O 5.787 4.259 0.067", "O 4.454 4.425 2.813", "O 9.859 12.284 11.295", "O 7.367 6.130 2.314", "O 10.512 11.843 8.691", "O 5.899 8.953 1.238", "O 10.664 1.823 10.352", "O 0.249 10.084 9.738", "O 1.559 8.847 7.535", "O 1.397 6.206 8.050", "O 12.038 2.024 5.942", "O 6.259 5.379 10.290", "O 4.791 11.816 1.515", "O 12.645 12.185 11.737", "O 10.505 5.340 2.504", "O 2.467 11.386 12.106", "O 7.036 12.493 3.053", "O 0.095 9.174 12.840", "O 0.313 4.525 0.206", "O 0.693 11.245 1.761", "O 11.007 12.811 0.976", "O 7.572 1.584 1.075", "O 10.093 12.813 5.701", "O 11.531 8.820 3.063", "O 1.060 3.269 9.774", "O 9.242 6.828 10.462", "O 4.926 1.386 2.923", "O 1.515 3.644 6.238", "O 5.591 10.359 4.031", "O 6.855 2.116 7.760", "O 3.015 11.032 8.698", "O 2.930 3.214 12.795", "O 0.666 7.018 2.802", "O 10.541 10.079 0.522", "O 8.116 3.425 2.849", "O 4.651 7.260 6.498", "O 2.561 0.897 10.689", "O 4.307 7.154 3.161", "O 9.728 6.897 4.845", "O 6.792 5.159 4.858", "O 7.583 2.653 11.366"], "greatest_shear_stress_from_being_held_cubic_GPa": 0.7}, "network_in_r²SCAN": {"percent_of_atoms_by_their_number_of_bonds": {"In": {"4": 2, "5": 40, "6": 58}, "Ga": {"4": 100}, "Zn": {"4": 71, "5": 29}, "O": {"3": 32, "4": 64, "5": 4}}, "bonds'_quartiles_Å": {"In–O": [2.113, 2.163, 2.238], "Ga–O": [1.83, 1.85, 1.867], "Zn–O": [1.947, 1.995, 2.06]}, "percent_of_linked_polyhedra_that_share": {"a corner": 76, "an edge": 22, "a face": 2}, "radius_of_a_cell's_widest_void_to_the_nuclei_Å": 2.4, "Bragg_strength": 0.16, "percent_of_crystal-like_atoms": 1, "mean_Bader_charges_e": {"In": 1.93, "Ga": 1.93, "Zn": 1.3, "O": -1.29}}, "edge_states_in_HSE06": {"highest_filled": {"atoms_that_it_is_spread_over": 28, "percent_on": {"In": 4, "Ga": 0, "Zn": 11, "O": 85}}, "lowest_empty": {"atoms_that_it_is_spread_over": 153, "percent_on": {"In": 33, "Ga": 4, "Zn": 13, "O": 50}}}, "warnings_on_these_values": ["permittivities: soft_polar_mode"], "values": {"gap, in eV": {"r²SCAN": 1.18, "TASK": 2.09, "HSE06": 2.23, "HISS": 3.12, "DD-PBE0": 2.97, "DD-RSH-CAM": 3.73, "G₀W₀ on r²SCAN": 2.56}, "valence edge against a reference at the O atoms, in eV": {"r²SCAN": -10.32, "TASK": -10.84, "HSE06": -11.12, "HISS": -12.12, "DD-PBE0": -11.56, "DD-RSH-CAM": -12.36}, "conduction edge against a reference at the O atoms, in eV": {"r²SCAN": -9.14, "TASK": -8.75, "HSE06": -8.89, "HISS": -9.0, "DD-PBE0": -8.6, "DD-RSH-CAM": -8.63}, "electron's effective mass, in m₀": {"r²SCAN": 0.206, "TASK": 0.258, "HSE06": 0.232}, "optical permittivity ε∞": {"r²SCAN": 4.35, "DD-PBE0": 3.91}, "ions' part of the static permittivity": {"r²SCAN": 10.5}, "density, in g/cm³": {"r²SCAN": 6.28}, "mean In–O bond, in Å": {"r²SCAN": 2.187}, "mean Ga–O bond, in Å": {"r²SCAN": 1.853}, "mean Zn–O bond, in Å": {"r²SCAN": 2.019}, "mean number of bonds of In": {"r²SCAN": 5.55}, "mean number of bonds of Ga": {"r²SCAN": 4.0}, "mean number of bonds of Zn": {"r²SCAN": 4.29}, "mean number of bonds of O": {"r²SCAN": 3.72}}, "ageing_in_r²SCAN": {"trials": 360, "of_which_lowered_the_cell": 0, "lower_forms_taken": 0, "each_cell's_fall_in_energy_eV": [0.0], "like_trials_afterwards_at_random_sites": 24, "falls_of_over_0.04_eV_in_those": []}, "note_on_the_runs": "A run of the ageing, or of its test, holds dozens to hundreds of relaxations, of which only the longest gives the steps and atoms below. A figure in a warning there is one run's.", "run_times": ["anneals by molecular dynamics, and relaxations with a learned potential, and not DFT, 7 runs (168 atoms): 139 to 1,126 s each on one shared H100.", "r²SCAN relaxation of the atoms and the volume, in our DFT code (168 atoms): 12 s on one H200.", "r²SCAN relaxations that age the cell, in our DFT code, 2 runs (169 atoms): 52 to 1,214 s each on one H200.", "permittivities by perturbation theory, in r²SCAN and then DD-PBE0, in our DFT code (168 atoms): 181 s on one H200.", "single points in r²SCAN, TASK, HSE06, HISS, DD-PBE0, DD-RSH-CAM, with the search for lower states, in our DFT code (168 atoms): 204 s on one H200.", "G₀W₀ on r²SCAN, in our DFT code (168 atoms): 47 s on one H200.", "effective masses by perturbation theory, in r²SCAN, TASK and HSE06, in our DFT code (168 atoms): 24 s on one H200.", "r²SCAN relaxations that test the cell's ageing, in our DFT code (167 atoms): 88 s on one H200."]}